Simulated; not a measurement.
{"formula": "Pr2O3", "space_group": "P-3m1", "property": "relaxed structure and ground state", "method": {"name": "r²SCAN+D4", "program": "our DFT code", "in_general": "The crystal is relaxed with density functional theory in our DFT code, a plane-wave PAW code, using r²SCAN+D4, with spin. That is r²SCAN, a meta-GGA functional, with the D4 correction for dispersion forces. DFT starts from a learned potential's guess (PET-MAD or PET-OMat) where that lies near the starting structure, and from the starting structure too where the guess goes far. A few collinear magnetic orders are tried wherever a moment survives, and the relaxation keeps the starting symmetry unless such an order lowers it. All this is at 0 K, for perfectly ordered crystals, without zero-point energy, spin–orbit coupling or a Hubbard U. D4 adds an attraction between pairs of atoms, whose strength goes by their elements, their numbers of neighbours and their estimated charges, and a term for triples. For many elements the pairs' strength can change abruptly with the number of neighbours, which put steps of up to 40 meV per atom in the energies of their measured crystals as we scaled the cells. Such steps turned up with Be, Na, Mg, K, Ca, Cr, Mn, Fe, Co, Ni, Rb, Sr, Tc, Ru, Pd, In, Sn, Cs, Ba, Eu, Re, Os, Tl and Pb, though seldom with some of them. Smaller ones, of up to about 7 meV per atom, also turned up with some of the other elements, most often Mo and W.", "caveats": ["Holding 4f in the core leaves false steps in formation energy. Beyond La's own error against measurement, our sesquioxides in plain r²SCAN are bound too weakly by 0.4 eV for each Pr, 0.25 for Nd and 0.1 for Sm, and too strongly by up to 0.1 for Tb to Er and 0.2 for Tm.", "The steps are smaller in alloys. The energy above competing phases mostly cancels these steps. A frozen 4f shell overstates the lanthanides' contraction. In our r²SCAN tests against measured cells, insulators' volumes were typically 2% too large with Pr or Nd and 1 to 2% too small with Dy to Tm, against 0.5% too large with Y, La or Lu.", "A structure of 1926 has it in P321. This is the accepted one, in P-3m1.", "Our PAW files hold the 4f electrons of Pr in the core, as those of a trivalent ion, so its 4f moments and levels are left out unless a method treats that shell by name."]}, "notes": ["Pr is calculated as trivalent, with its 4f electrons held in the core, so their moment and levels are left out. Its PAW file is pslibrary's, regenerated by Quantum ESPRESSO 7.5's atomic code with an added f projector that was set by agreement with VASP.", "Holding 4f in the core leaves false steps in formation energy. Beyond La's own error against measurement, our sesquioxides in plain r²SCAN are bound too weakly by 0.4 eV for each Pr, 0.25 for Nd and 0.1 for Sm, and too strongly by up to 0.1 for Tb to Er and 0.2 for Tm. Gd's and Lu's, with 4f in the valence, are 0.15 and 0.2 too weak on that scale. The steps are smaller in alloys. The energy above competing phases mostly cancels these steps. A frozen 4f shell overstates the lanthanides' contraction. In our r²SCAN tests against measured cells, insulators' volumes were typically 2% too large with Pr or Nd and 1 to 2% too small with Dy to Tm, against 0.5% too large with Y, La or Lu."], "structure": {"cell": {"a": 3.89, "c": 6.062}, "sites": [["Pr", "2d", "1/3", "2/3", 0.2471], ["O", "1a", 0, 0, 0], ["O", "2d", "1/3", "2/3", 0.6456]], "relaxed_in": "r²SCAN+D4", "starting_structure": "a calculated one from the Materials Project", "before_relaxation": {"space_group": "P-3m1", "cell": {"a": 3.889, "c": 6.059}, "sites": [["Pr", "2d", "1/3", "2/3", 0.2472], ["O", "1a", 0, 0, 0], ["O", "2d", "1/3", "2/3", 0.6455]]}}, "values": {"volume_Å3_per_atom": 15.88, "density_g_per_cm3": 6.9, "formation_energy_eV_per_atom": -3.601, "band_gap_eV": 4.18, "least_direct_gap_eV": 4.5, "magnetic_order_without_4f_moments": "none"}, "notes_on_the_results": {"notes": ["Relaxed Pr₂O₃: space group P-3m1, 5 atoms in the primitive cell, 15.88 Å³ per atom, 6.90 g/cm³", "Neighbours: Pr has 7 O (3 at 2.34, 1 at 2.42 and 3 at 2.70 Å). O1 has 6 Pr at 2.70 Å. O2 has 4 Pr (3 at 2.34 and 1 at 2.42 Å). The shortest Pr–Pr distance is 3.74 Å.", "Formation energy: −3.601 eV per atom, from double hcp Pr (space group P6_3/mmc) and O₂ molecules.", "Magnetism: no moments survive from a start with parallel spins. Pr's 4f moment is left out, since its 4f electrons are held in the core.", "Band gap (r²SCAN+D4): 4.18 eV, indirect, from Γ to K. The least direct gap is 4.50 eV, at K."]}, "run_times": {"this_calculation": ["Our DFT code, r²SCAN+D4 single point, 2 runs (5 atoms): 3 s (576 k-points) and 5 s (144 k-points, spin-polarised) on 4 vCPUs (AMD EPYC).", "Our DFT code, r²SCAN+D4 relaxation (5 atoms, 144 k-points, 7 steps): 24 s on 4 vCPUs (Intel Xeon).", "Our DFT code, r²SCAN+D4 single point with band energies, 2 runs (5 atoms, 144 k-points): 2 s (bands at 8 k-points) and 6 s (bands at 100 k-points) on 4 vCPUs.", "Together these used 2.7 vCPU-minutes."]}}